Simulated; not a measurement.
{"formula": "Mg4Ag5Bi", "space_group": "P4/mmm", "property": "relaxed structure and formation energy", "method": {"name": "r²SCAN", "program": "dft", "known_error": "On alloys and other crystals with few anions or none in our tests, it missed measured formation enthalpies by 0.05 eV per atom and volumes by 1.5% on average. Its competing phases and elements may have used any of our builds. Put on one zero, their energies agreed within 0.13 meV per atom in nine of ten, but about one magnetic run in fifty ended in another state."}, "notes": ["A learned potential took the relaxation's first steps, and DFT finished it. No distortion of lower symmetry was looked for, except any that an order of spins or orbitals brings, so the crystal may be unstable against one.", "The values with spin–orbit coupling rest on a further run, with no atom moved. All the others leave it out.", "The hull is built from a list of measured and predicted phases of these elements, in the same method. Most of those were relaxed by a learned potential and then loosely by DFT, which in a few left the potential's cell as it was.", "In our tests the cohesive energies of 22 transition metals missed by 0.4 eV per atom on average, and a compound carries its elements' errors in proportion.", "Without spin–orbit coupling, which lowers free atoms of Tl, Pb, Bi and Po, the cohesive energy is too high.", "The states at the Fermi level are averaged over about 0.1 eV.", "A label such as Mg1 counts that element's sites, in the structure's order.", "The formation energy is relative to hcp Mg, fcc Ag and rhombohedral Bi.", "Our list of phases has no other structure of this formula, so none was compared."], "structure": {"cell": {"a": 3.371, "c": 17.027}, "sites": [["Mg", "2g", 0, 0, 0.0941], ["Mg", "2g", 0, 0, 0.2817], ["Ag", "1c", 0.5, 0.5, 0], ["Ag", "2h", 0.5, 0.5, 0.1896], ["Ag", "2h", 0.5, 0.5, 0.3724], ["Bi", "1b", 0, 0, 0.5]], "relaxed_in": "r²SCAN", "before_relaxation": {"source": "a calculated one from the Alexandria database", "space_group": "P4/mmm", "cell": {"a": 3.389, "c": 17.225}, "sites": [["Mg", "2g", 0, 0, 0.0942], ["Mg", "2g", 0, 0, 0.2817], ["Ag", "1c", 0.5, 0.5, 0], ["Ag", "2h", 0.5, 0.5, 0.189], ["Ag", "2h", 0.5, 0.5, 0.3722], ["Bi", "1b", 0, 0, 0.5]]}}, "values": {"formation_energy_eV_per_atom": -0.124, "energy_above_hull_meV_per_atom": 75, "cohesive_energy_eV_per_atom": 2.47, "band_gap_eV": 0.0, "states_at_fermi_level_per_eV_per_atom": 0.33, "unenhanced_sommerfeld_coefficient_mJ_per_K2_per_mol_of_atoms": 0.79, "density_g_per_cm3": 7.26, "volume_Å3_per_atom": 19.34, "magnetic_order": "none", "formation_energy_with_spin_orbit_eV_per_atom": -0.117, "band_gap_with_spin_orbit_eV": 0.0, "states_at_fermi_level_with_spin_orbit_per_eV_per_atom": 0.33, "dimensions_of_bonding": 3, "is_polar": false, "nearest_neighbours_Å": {"Mg–Ag": 2.84, "Ag–Bi": 3.23}, "neighbours": {"Mg1": "8 Ag (4 at 2.87 and 4 at 2.89 Å) and 6 Mg (2 at 3.20 and 4 at 3.37 Å)", "Mg2": "8 Ag (4 at 2.84 and 4 at 2.85 Å) and 1 Mg at 3.20 Å", "Ag1": "8 Mg at 2.87 Å and 6 Ag (2 at 3.23 and 4 at 3.37 Å)", "Ag2": "8 Mg (4 at 2.85 and 4 at 2.89 Å) and 6 Ag (1 at 3.11, 1 at 3.23 and 4 at 3.37 Å)", "Ag3": "4 Mg at 2.84 Å, 5 Ag (1 at 3.11 and 4 at 3.37 Å) and 4 Bi at 3.23 Å", "Bi": "8 Ag at 3.23 Å and 4 Bi at 3.37 Å"}, "shortest_distances_of_other_pairs_Å": {"Mg–Bi": 3.72}, "lowest_mixture_of_other_formulas": [{"formula": "MgAg3", "space_group": "Cmcm", "share_of_atoms": 0.5, "formation_energy_eV_per_atom": -0.13, "structure_is_by_analogy": true}, {"formula": "Mg3Bi2", "space_group": "Ia-3", "share_of_atoms": 0.25, "formation_energy_eV_per_atom": -0.324, "structure_is_from": "the Materials Project"}, {"formula": "MgAg", "space_group": "Pm-3m", "share_of_atoms": 0.25, "formation_energy_eV_per_atom": -0.211, "structure_is_from": "the Materials Project"}], "energy_above_that_mixture_meV_per_atom": 75}, "notes_on_the_results": {"notes": ["The relaxed crystal is itself among the listed phases, one from Alexandria.", "No lower state came from starting with parallel spins."]}, "run_times": {"relaxation_and_ground_state": ["The learned potential PET-MAD, first guess at the structure, which DFT may not use (10 atoms): 16 s on 4 vCPUs (AMD EPYC).", "r²SCAN single point, 5 runs (10 atoms): from 8 s (162 k-points, light settings) to 18 s (484 k-points) on 4 vCPUs (Intel Xeon), summing to 68 s.", "r²SCAN relaxation, 2 runs (10 atoms, 6 steps): 13 s (484 k-points) and 19 s (256 k-points) on 16 vCPUs (Intel Xeon).", "r²SCAN single point with band energies (10 atoms, 256 k-points, bands at 141 k-points): 11 s on 16 vCPUs (Intel Xeon).", "r²SCAN single point with density of states (10 atoms, 98 k-points, 784-point k-mesh for the density of states): 24 s on 4 vCPUs (Intel Xeon).", "r²SCAN+SOC single point with density of states (10 atoms, 98 k-points, 784-point k-mesh for the density of states): 26 s on 16 vCPUs (AMD EPYC).", "Together these used 26 vCPU-minutes."]}}